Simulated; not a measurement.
{"formula": "Cr2RhN", "space_group": "R3m", "property": "relaxed structure and formation energy", "method": {"name": "r²SCAN", "program": "dft", "known_error": "On magnetic metals in our tests, it missed measured formation enthalpies by 0.08 eV per atom and volumes by 2% on average. Its competing phases and elements may have used any of our builds. Put on one zero, their energies agreed within 0.13 meV per atom in nine of ten, but about one magnetic run in fifty ended in another state."}, "notes": ["A learned potential took the relaxation's first steps, and DFT finished it. No distortion of lower symmetry was looked for, except any that an order of spins or orbitals brings, so the crystal may be unstable against one.", "The hull is built from a list of measured and predicted phases of these elements, in the same method. Most of those were relaxed by a learned potential and then loosely by DFT, which in a few left the potential's cell as it was.", "In our tests the cohesive energies of 22 transition metals missed by 0.4 eV per atom on average, and a compound carries its elements' errors in proportion.", "The states at the Fermi level are averaged over about 0.1 eV.", "A label such as Cr1 counts that element's sites, in the structure's order.", "Our list of phases has no other structure of this formula, so none was compared.", "A non-collinear magnetic order, of which none was calculated, may be lower.", "r²SCAN can give a metal moments that are too large, or that the real one lacks, and can choose the wrong order."], "values": {"formation_energy_eV_per_atom": -0.394, "energy_above_hull_meV_per_atom": 112, "cohesive_energy_eV_per_atom": 4.69, "band_gap_eV": 0.0, "states_at_fermi_level_per_eV_per_atom": 0.56, "unenhanced_sommerfeld_coefficient_mJ_per_K2_per_mol_of_atoms": 1.32, "density_g_per_cm3": 8.23, "volume_Å3_per_atom": 11.14, "magnetic_order": "antiferromagnetic", "kind_of_order_is_decided_in_this_method": true, "net_moment_μB_per_formula_unit": 0.0, "dimensions_of_bonding": 3, "is_polar": true, "nearest_neighbours_Å": {"Cr–N": 2.0, "Cr–Rh": 2.65}, "neighbours": {"Cr1": "3 N at 2.03 Å, 3 Rh at 2.67 Å and 9 Cr (6 at 2.78 and 3 at 2.91 Å)", "Cr2": "3 N at 2.00 Å, 3 Rh at 2.65 Å and 9 Cr (6 at 2.78 and 3 at 2.91 Å)", "Rh": "6 Cr (3 at 2.65 and 3 at 2.67 Å) and 6 Rh at 2.78 Å [anticuboctahedron]", "N": "6 Cr (3 at 2.00 and 3 at 2.03 Å) [NCr₆ octahedron, angles 86 to 93°]"}, "lowest_mixture_of_other_formulas": [{"formula": "CrN", "space_group": "Fm-3m", "share_of_atoms": 0.5, "formation_energy_eV_per_atom": -0.862, "structure_is_from": "the Materials Project"}, {"formula": "CrRh", "space_group": "P4/mmm", "share_of_atoms": 0.5, "formation_energy_eV_per_atom": -0.15, "structure_is_by_analogy": true}], "energy_above_that_mixture_meV_per_atom": 112}, "structure": {"cell": {"a": 2.777, "c": 20.029}, "sites": [["Cr", "3a", 0, 0, 0], ["Cr", "3a", 0, 0, 0.2119], ["Rh", "3a", 0, 0, 0.4397], ["N", "3a", 0, 0, 0.6047]], "relaxed_in": "r²SCAN", "before_relaxation": {"source": "a calculated one from the Alexandria database", "space_group": "R3m", "cell": {"a": 2.721, "c": 19.936}, "sites": [["Cr", "3a", 0, 0, 0], ["Cr", "3a", 0, 0, 0.2135], ["Rh", "3a", 0, 0, 0.4428], ["N", "3a", 0, 0, 0.6061]]}}, "notes_on_the_results": {"notes": ["Through its 3 N, each Cr shares edges with 3 Cr, and corners with 9 Cr (Cr–N–Cr 86 to 179°). That count leaves out Rh.", "The formation energy is relative to antiferromagnetic bcc Cr, fcc Rh and N₂ molecules.", "In its magnetic order, a distortion strains the crystal by up to 0.7% and shifts atoms by up to 0.08 Å, which is averaged out in the structure that is given. Before that averaging, Cr1 has 3 N (1 at 2.01, 1 at 2.02 and 1 at 2.06 Å)."]}, "run_times": {"relaxation_and_ground_state": ["The learned potential PET-OMat, first guess at the structure, which DFT may not use (4 atoms): 8 s on 4 vCPUs (AMD EPYC).", "r²SCAN single point, 18 runs: from 9 s (4 atoms, 338 k-points, spin-polarised) to 47 s (8 atoms, 512 k-points, spin-polarised, light settings) on 4 vCPUs (Intel Xeon), summing to 6.5 min.", "r²SCAN single point, 18 runs (spin-polarised): from 8 s (8 atoms, 512 k-points, light settings) to 2.8 min (16 atoms, 1,568 k-points) on 16 vCPUs, summing to 8.6 min.", "r²SCAN relaxation, 4 runs (4 atoms, 1,024 k-points, spin-polarised): from 19 s (2 steps) to 47 s (6 steps) on 4 vCPUs (Intel Xeon), summing to 2.1 min.", "r²SCAN relaxation, 10 runs (spin-polarised): from 14 s (8 atoms, 480 k-points, 6 steps) to 91 s (16 atoms, 224 k-points, 8 steps) on 16 vCPUs, summing to 5.7 min.", "r²SCAN single point with band energies (16 atoms, 1,568 k-points, bands at 320 k-points, spin-polarised): 2.0 min on 16 vCPUs (AMD EPYC).", "Together these used 4.9 vCPU-hours."]}}